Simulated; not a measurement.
{"formula": "Cs2Pt(SeO3)2", "space_group": "C2/m", "property": "effective masses", "method": {"name": "r²SCAN without spin–orbit coupling or phonons, as the bare bands' conductivity masses, averaged over each edge's carriers at 300 K", "program": "The DFT code and BoltzTraP2 26.3.1"}, "notes": ["A carrier's mass is the harmonic mean over directions.", "The distance to the next band is the least at one k-point, among the states within 0.1 eV of the edge.", "Spin–orbit coupling on its heavy atoms can change the masses markedly.", "Values are capped at 50 mₑ. A heavier mass is only rough, and the interpolation's noise can make it far too light.", "Coordinates of k are in the reciprocal axes of the conventional cell.", "The remaining notes are on the crystal's structure and ground state.", "In our tests on compounds of Rh, Ir, Pd, Pt or Au with oxygen or a halogen, the gap in r²SCAN was typically 30 to 50% narrower than HSE06's, which may itself be too wide.", "With spin–orbit coupling a gap in r²SCAN is usually too narrow, so it needn't be nearer the real one than the gap without."], "caution": "Some of these results are doubtful; see the notes after them.", "values": {"electron_mass_mₑ": 1.1, "electron_masses_by_direction_mₑ": {"along c": 0.53, "along b": 1.3, "normal to the bc plane": 13}, "electron_density_of_states_mass_mₑ": 2.5, "effective_density_of_conduction_states_at_300_K_per_cm3": 1e+20, "conduction_bottom_at": "near k = (1, 0.45, −0.5)", "distance_to_the_next_conduction_band_eV": 0.91, "hole_mass_mₑ": 9.3, "hole_masses_by_direction_mₑ": {"along b": 3.2, "at 13° from the normal to the ab plane": "over 50", "at 13° from a": "over 50"}, "hole_density_of_states_mass_mₑ": 14, "effective_density_of_valence_states_at_300_K_per_cm3": 1.4e+21, "valence_top_at": "near k = (1, 0.45, −0.5)", "distance_to_the_next_valence_band_eV": 0.29}, "structure": {"cell": {"a": 13.668, "b": 5.354, "c": 7.617, "beta": 121.04}, "sites": [["Cs", "4i", 0.2002, 0, 0.7315], ["Pt", "2a", 0, 0, 0], ["Se", "4i", 0.4701, 0, 0.6996], ["O", "4i", 0.3889, 0, 0.1565], ["O", "8j", 0.0819, 0.2478, 0.2303]], "relaxed_in": "r²SCAN", "starting_structure": "a calculated one from the Alexandria database"}, "ground_state": {"method": "r²SCAN", "program": "dft", "energy_above_hull_meV_per_atom": 74, "magnetic_order": "none"}, "notes_on_the_results": {"notes": ["Holes, whose edge lies at a point near k = (1, 0.45, −0.5): 3.25 mₑ along b, 82 at 13° from the normal to the ab plane and 320 at 13° from a, with a harmonic mean of 9.28. Their density-of-states mass, with all bands and valleys, is 14.3 mₑ. At the edge's own wavevector, the next band lies 0.37 eV lower. Among the states within 0.1 eV of the edge, that vertical distance falls to about 0.29 eV."], "on_the_method": {"known_error": "We have no test on bands as narrow as its holes', whose masses depend strongly on the functional, and whose real carriers often hop as small polarons."}}, "run_times": {"this_property": ["r²SCAN single point with band energies, 2 runs (11 atoms, 45 k-points): 11 s (bands at 2 k-points) and 22 s (bands at 72 k-points) on 4 vCPUs (Intel Xeon).", "r²SCAN single point with band energies, 4 runs (11 atoms, 45 k-points): from 15 s to 27 s (both of those: bands at 320 k-points) on 16 vCPUs (Intel Xeon), summing to 79 s.", "BoltzTraP2, band interpolation and Boltzmann transport (11 atoms, 3 bands, 565 irreducible k-points): 5 s on 4 vCPUs (AMD EPYC).", "Together these used 24 vCPU-minutes."]}}